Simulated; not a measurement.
{"formula": "Cd2GeSiAs4", "space_group": "I-4", "property": "point defect", "of": {"defect": "Cd vacancy", "site": ["Cd", "2c", 0, 0.5, 0.25]}, "method": {"name": "DD-RSH-CAM supercell at one k-point, with the atoms held where r²SCAN+rVV10 left them after a search in PBEsol, and corrected for its size", "program": "VASP 6.6.1, with our DFT code for the band gap and the permittivities, and pydefect 0.10.1 for the correction", "known_error": "This sort of defect wasn't checked systematically, but donors' levels deeper than 0.1 eV were 0.4 eV from measured ones on average, and anion vacancies' 0.2 eV."}, "notes": ["Charges from +2 to −2 were calculated, in a supercell of 48 atoms whose images lie 10.9 Å apart. There, at one mean-value k-point, away from Γ, VASP relaxed 18 defect structures with PBEsol, and then, with r²SCAN+rVV10, the best at each charge that the defect held. A relaxation stops, often at its first step in the second functional, once it is predicted to gain under 4 meV more in the first or 8 meV in the second, and that gain is counted. One that runs out of steps may have up to 50 meV left. The size correction (after Kumagai and Oba) uses a static permittivity of 14.9 to 15.0 by axis. Of two sites it is on the one that is lowest at a charge of −2, by 0.07 eV in PBEsol. Its other charges were started only there, and on another site its levels may differ.", "At a charge of 0 or above, the vacancy's holes can bond the anions around it in many ways. So further starting structures brought those anions together, or moved one towards the empty site. The most promising new structures, if any, were also relaxed in r²SCAN+rVV10, and count where it finds them clearly lower. A still lower one isn't ruled out."], "caution": "Some of these results are doubtful; see the notes after them.", "values": {"host_band_gap_eV": 1.09, "stable_charges": null, "transition_levels": [{"charges": "+2/-1", "above_valence_band_eV": null, "below_conduction_band_eV": null}, {"charges": "-1/-2", "above_valence_band_eV": null, "below_conduction_band_eV": null}]}, "structure": {"cell": {"a": 5.927, "c": 11.061}, "sites": [["Cd", "2a", 0, 0, 0], ["Cd", "2c", 0, 0.5, 0.25], ["Ge", "2b", 0, 0, 0.5], ["Si", "2d", 0, 0.5, 0.75], ["As", "8g", 0.2158, 0.2557, 0.6278]], "relaxed_in": "r²SCAN+rVV10", "starting_structure": "a calculated one from the Open Quantum Materials Database"}, "ground_state": {"method": "r²SCAN+rVV10", "program": "our DFT code", "energy_above_hull_meV_per_atom": 0, "magnetic_order": "none"}, "notes_on_the_results": {"notes": ["VASP then ran DD-RSH-CAM on five of the defect's structures and on the perfect cell, with the atoms held. Those are the states that were stable in r²SCAN or might become so, and the hybrid hasn't tested any other charge. The valence-band top is the perfect cell's highest level, moved by r²SCAN's step from its k-point to the true top, and the gap of 1.1 eV is DD-RSH-CAM's by our DFT code. DD-RSH-CAM's share of exact exchange falls from 100% at short range to 8% at long range, which is the inverse of the crystal's electronic permittivity, and is half way between at 0.4 Å.", "A carrier is widely spread in the hybrid. In so small a cell its exchange with itself and the size correction then make its level too deep, so that isn't settled. In our tests such acceptors came out 0.15 to 0.35 eV deeper than measured.", "As the Fermi level rises through the gap, the defect's charge seems to go from +2 to −1, then −2. (+2/−1) isn't settled: at a charge of 0, a further hole may well be held like the one before it, but this method can't show by how much. The charge of +2 may not be stable at all, since the state at a charge of 0 may lie lower. (−1/−2) isn't settled, and came out 0.24 eV above the valence-band top and 0.85 eV below the conduction-band bottom.", "Counting from the valence-band top, the study from r²SCAN+rVV10's energies, in HSE06's gap of 1.0 eV, has (0/−1) shallow, about 0.016 eV from the valence-band top by a hydrogen-like model; (−1/−2) shallow, about 0.066 eV from the valence-band top by a hydrogen-like model.", "At a charge of −2, its 4 nearest As (at first 2.64 Å away) move about 0.3 Å inwards. At a charge of −1, with one unpaired electron and 31% of the atoms' spin on two As, its 4 nearest As (at first 2.64 Å away) move about 0.35 Å inwards. At a charge of +2, one As atom nearby moves 2.5 Å, into the empty site, and then has 3 As at 2.49 to 2.59 Å.", "At a charge of −1 a carrier has a wide orbital, which in so small a cell gains up to 0.14 eV too much by exchange with itself, so it may be bound that much less.", "These further numbers aren't settled. By DD-RSH-CAM's own states, at +2, +1, 0, −1 and −2, (0/−1) lies 0.41 eV inside the valence band, and (+2/−1) lies 0.07 eV above the valence-band top. The energy of so spread a hole depends on the cell. At its one k-point, the perfect crystal's highest filled level lies 0.40 eV below the valence-band top, and the hole gains up to 0.14 eV by exchange with itself.", "At a charge of +2 it has in effect become As on Cd's site beside a vacancy of As. No barrier to that change was calculated, so a plain vacancy may persist, with other levels. Only the nearest neighbours are listed, so longer bonds may be left out.", "The remaining notes are on the crystal's structure and ground state.", "At its size, the gap in r²SCAN+rVV10 is typically 20 to 40% too narrow, by our tests, and can be under half the real one."]}, "run_times": {"this_property": ["Our DFT code, r²SCAN DFPT permittivity and Born charges with their ground state (8 atoms, 200 k-points, further k-points of its own for the field's response): 1.8 min on 16 vCPUs (AMD EPYC).", "Our DFT code, RPA@r²SCAN dielectric matrix at one q-point with its ground state (8 atoms, 4 k-points, 811 empty bands, 150 eV screening cutoff): 14 s on 16 vCPUs (AMD EPYC).", "Our DFT code, DD-RSH-CAM single point (8 atoms, 75 k-points): 47 s on 16 vCPUs (AMD EPYC).", "Our DFT code, DD-RSH-CAM's screened stand-in single point with band energies (8 atoms, 75 k-points, bands at 2 k-points): 77 s on 16 vCPUs (AMD EPYC).", "Our DFT code, r²SCAN single point, 2 runs (8 atoms): 8 s (4×4×4 k-mesh) and 16 s (200 k-points) on 4 vCPUs (AMD EPYC).", "Our DFT code, r²SCAN single point with band energies, 3 runs (8 atoms): from 13 s (128 k-points, bands at 3 k-points) to 30 s (128 k-points, bands at 97 k-points) on 4 vCPUs (AMD EPYC), summing to 56 s.", "Our DFT code, HSE06 single point with band energies (8 atoms, 75 k-points, bands at 2 k-points): 71 s on 16 vCPUs (AMD EPYC).", "Our DFT code, r²SCAN DFPT Γ-point phonons, permittivity and Born charges with their ground state (8 atoms, 200 k-points, further k-points of its own for the field's response): 2.4 min on 16 vCPUs (AMD EPYC).", "pydefect, finite-size charge corrections, 18 runs: 2 to 3 s each on 4 vCPUs (AMD EPYC), summing to 44 s.", "Its runs, timed or not, include those on the perfect crystal, and the semilocal search for the defect's structures."]}}